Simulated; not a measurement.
{"formula": "Ca2PbO4", "space_group": "Pbam", "property": "phonon spectrum", "method": {"name": "harmonic phonons by finite displacements in r²SCAN", "program": "The DFT code for the forces and phonopy 4.13 for the interpolation, with our own scripts for the force constants and sums", "known_error": "In our tests of r²SCAN on insulators without moments, the highest optical frequency at Γ, without any longitudinal shift, was typically 1.3% from the measured one (91 crystals) and the entropy at 298 K 1.2% (62), with nine in ten within about 6 and 4%, but one soft polar mode was 30% too low."}, "notes": ["The force constants are from frozen waves at 8 distinct wavevectors, on a superlattice that is at least 6 Å across.", "The LO–TO splitting is from Born charges and ε∞ found by perturbation theory with r²SCAN.", "The optical frequencies at Γ are without the shift of the longitudinal modes.", "On a superlattice under 10 Å across the displacements may be off by 5% or more, since it has few of the long waves on which they rest.", "The sums over the modes are given whether or not the crystal survives to each temperature, and leave out anharmonicity and thermal expansion.", "An instability between the calculated wavevectors could be missed, as could a weak one to a uniform strain.", "The Debye temperature is that of a Debye spectrum with the same mean frequency, and can lie far from the usual one, which rests on the sound waves.", "The dispersion's lines are in the reciprocal axes of the conventional cell, and run from Γ up to the wave that doubles the primitive cell. A point with * is interpolated, which is least sure for the lowest branches, and can make a real mode imaginary. At ζ = 0 the longitudinal modes have their shift for that direction. On a superlattice under 10 Å across, a low mode with * can be off by half or more, as one was in our test of HfVGe.", "Wavevectors q are in the reciprocal axes of the conventional cell.", "The vibrations are calculated without spin–orbit coupling, which can shift them with such heavy atoms.", "The remaining notes are on the crystal's structure and ground state.", "The gap in r²SCAN is typically 20 to 30% too narrow, by our tests."], "values": {"has_imaginary_modes": false, "highest_frequency_cm-1": 580, "optical_frequencies_at_gamma_cm-1": [77, 84, 110, 127, 132, 145, 146, 174, 176, 197, 198, 216, 219, 252, 254, 255, 286, 295, 305, 311, 315, 317, 323, 336, 340, 346, 349, 358, 372, 381, 420, 429, 441, 441, 503, 512, 541, 547, 560], "highest_longitudinal_frequency_at_gamma_cm-1": 580, "frequencies_at_zone_boundary_cm-1": {"q = (0, 1/2, 0)": [53, 53, 53, 53, 81, 81, 130, 130, 159, 159, 175, 175, 180, 180, 234, 234, 250, 250, 289, 289, 309, 309, 311, 311, 329, 329, 338, 338, 339, 339, 368, 368, 421, 421, 447, 447, 475, 475, 542, 542, 573, 573], "q = (1/2, 0, 0)": [63, 63, 74, 74, 98, 98, 148, 148, 148, 148, 152, 152, 178, 178, 238, 238, 250, 250, 292, 292, 294, 294, 304, 304, 311, 311, 340, 340, 366, 366, 373, 373, 395, 395, 439, 439, 530, 530, 540, 540, 559, 559], "q = (1/2, 1/2, 0)": [63, 63, 84, 84, 105, 105, 124, 124, 149, 149, 150, 150, 192, 192, 236, 236, 256, 256, 269, 269, 294, 294, 310, 310, 319, 319, 341, 341, 366, 366, 374, 374, 393, 393, 450, 450, 510, 510, 553, 553, 556, 556], "q = (1/2, 1/2, 1/2)": [82, 82, 127, 127, 130, 130, 167, 167, 179, 179, 235, 235, 236, 236, 266, 266, 266, 266, 270, 270, 279, 279, 327, 327, 338, 338, 379, 379, 387, 387, 397, 397, 408, 408, 446, 446, 477, 477, 504, 504, 505, 505], "q = (0, 0, 1/2)": [83, 85, 96, 115, 138, 139, 161, 173, 180, 195, 201, 230, 233, 242, 251, 252, 267, 269, 269, 275, 278, 281, 311, 314, 327, 330, 365, 368, 375, 382, 389, 391, 403, 451, 455, 476, 478, 478, 494, 502, 504, 520], "q = (1/2, 0, 1/2)": [84, 84, 124, 124, 133, 133, 159, 159, 187, 187, 222, 222, 249, 249, 260, 260, 260, 260, 282, 282, 283, 283, 322, 322, 340, 340, 365, 365, 370, 370, 411, 411, 431, 431, 439, 439, 478, 478, 491, 491, 513, 513], "q = (0, 1/2, 1/2)": [85, 85, 125, 125, 128, 128, 156, 156, 194, 194, 210, 210, 244, 244, 252, 252, 266, 266, 279, 279, 281, 281, 290, 290, 351, 351, 370, 370, 378, 378, 378, 378, 430, 430, 464, 464, 480, 480, 491, 491, 519, 519]}, "dispersion_cm-1": {"(ζ, 0, 0)": {"ζ = 0": [0, 0, 0, 77, 84, 111, 127, 132, 145, 149, 174, 176, 197, 198, 216, 224, 252, 254, 255, 286, 295, 305, 311, 316, 317, 336, 340, 346, 349, 358, 372, 381, 391, 420, 441, 441, 503, 512, 541, 547, 560, 573], "ζ = 1/4*": [36, 44, 74, 79, 88, 101, 118, 135, 135, 167, 168, 173, 185, 198, 201, 230, 251, 266, 270, 287, 297, 307, 309, 309, 311, 320, 336, 346, 358, 361, 370, 382, 390, 417, 428, 447, 510, 527, 537, 547, 558, 569], "ζ = 1/2": [63, 63, 74, 74, 98, 98, 148, 148, 148, 148, 152, 152, 178, 178, 238, 238, 250, 250, 292, 292, 294, 294, 304, 304, 311, 311, 340, 340, 366, 366, 373, 373, 395, 395, 439, 439, 530, 530, 540, 540, 559, 559]}, "(0, ζ, 0)": {"ζ = 0": [0, 0, 0, 77, 89, 110, 127, 132, 145, 146, 174, 176, 197, 216, 216, 219, 252, 254, 286, 295, 305, 305, 311, 315, 317, 323, 336, 340, 346, 349, 358, 372, 420, 429, 441, 441, 454, 503, 541, 547, 560, 580], "ζ = 1/4*": [27, 29, 43, 71, 77, 105, 128, 131, 146, 157, 174, 176, 181, 201, 227, 228, 251, 252, 286, 292, 306, 308, 312, 312, 321, 328, 336, 337, 344, 344, 362, 371, 419, 426, 443, 447, 457, 495, 541, 545, 566, 578], "ζ = 1/2": [53, 53, 53, 53, 81, 81, 130, 130, 159, 159, 175, 175, 180, 180, 234, 234, 250, 250, 289, 289, 309, 309, 311, 311, 329, 329, 338, 338, 339, 339, 368, 368, 421, 421, 447, 447, 475, 475, 542, 542, 573, 573]}, "(0, 0, ζ)": {"ζ = 0": [0, 0, 0, 77, 84, 110, 127, 135, 145, 146, 174, 176, 197, 198, 216, 219, 252, 254, 255, 286, 295, 305, 315, 317, 323, 336, 340, 346, 349, 358, 372, 381, 420, 429, 441, 441, 503, 512, 540, 541, 547, 560], "ζ = 1/4*": [61, 71, 94, 98, 115, 118, 130, 169, 183, 192, 206, 212, 217, 221, 232, 237, 244, 255, 258, 260, 290, 296, 311, 324, 329, 333, 358, 358, 359, 369, 378, 396, 414, 418, 434, 458, 487, 506, 517, 524, 528, 539], "ζ = 1/2": [83, 85, 96, 115, 138, 139, 161, 173, 180, 195, 201, 230, 233, 242, 251, 252, 267, 269, 269, 275, 278, 281, 311, 314, 327, 330, 365, 368, 375, 382, 389, 391, 403, 451, 455, 476, 478, 478, 494, 502, 504, 520]}}, "density_of_states": {"bin_width_cm-1": 40, "percent_of_modes": [0, 4, 8, 7, 8, 8, 12, 10, 8, 11, 5, 5, 7, 6, 1]}, "mean_frequency_cm-1": 298, "mean_frequency_by_element_cm-1": {"Ca": 227, "Pb": 136, "O": 373}, "debye_temperature_of_the_mean_frequency_K": 571, "widest_gap_cm-1": 0, "zero_point_energy_meV_per_atom": 55.4, "vibrational_free_energy_meV_per_atom": {"50 K": 55, "100 K": 54, "200 K": 44, "298 K": 25, "600 K": -69, "1000 K": -251}, "vibrational_entropy_J_per_K_mol_atoms": {"50 K": 1.3, "100 K": 5.1, "200 K": 14.0, "298 K": 21.6, "600 K": 37.3, "1000 K": 49.6}, "isochoric_heat_capacity_J_per_K_mol_atoms": {"50 K": 2.9, "100 K": 8.7, "200 K": 17.0, "298 K": 20.6, "600 K": 23.7, "1000 K": 24.5}, "isochoric_specific_heat_at_298_K_J_per_g_K": 0.411, "mean_on_site_force_constant_N_per_m": {"Ca": 137, "Pb": 335, "O": 143}, "rms_displacement_along_one_axis_at_298_K_Å": {"Ca": 0.079, "Pb": 0.065, "O": 0.083}, "rms_displacement_along_one_axis_at_0_K_Å": {"Ca": 0.046, "Pb": 0.028, "O": 0.057}, "rms_displacement_by_axis_at_298_K_Å": {"Ca": {"a": 0.072, "b": 0.089, "c": 0.074}, "Pb": {"a": 0.071, "b": 0.064, "c": 0.06}, "O": {"a": 0.08, "b": 0.087, "c": 0.081}}}, "structure": {"cell": {"a": 5.833, "b": 9.781, "c": 3.387}, "sites": [["Ca", "4g", 0.0723, 0.3184, 0], ["Pb", "2b", 0, 0, 0.5], ["O", "4g", 0.2397, 0.0479, 0], ["O", "4h", 0.1399, 0.7995, 0.5]], "relaxed_in": "r²SCAN", "starting_structure": "a measured one from the Crystallography Open Database"}, "ground_state": {"method": "r²SCAN", "program": "dft", "energy_above_hull_meV_per_atom": 0, "magnetic_order": "none"}, "notes_on_the_results": {"notes": ["The zone's boundary is listed only where a wave doubles the cell. The softest mode there has 64% of its kinetic energy on Pb, 20% on Ca and 16% on O, and moves the atoms mostly along a.", "The spectrum has no gap wider than 6 cm⁻¹."]}, "run_times": {"this_property": ["r²SCAN single point (14 atoms, 128 k-points): 26 s on 4 vCPUs (AMD EPYC).", "r²SCAN single point, 62 runs: from 10 s (14 atoms, 128 k-points) to 36 s (28 atoms, 64 k-points) on 16 vCPUs (AMD EPYC), summing to 19 min.", "r²SCAN DFPT permittivity and Born charges with their ground state (14 atoms, 72 k-points, further k-points of its own for the field's response): 70 s on 4 vCPUs (Intel Xeon Platinum 8375C).", "phonopy, phonon spectrum and thermal properties from given force constants (14 atoms): 3 s on 4 vCPUs (AMD EPYC).", "phonopy, phonon density of states from given force constants (14 atoms): 2 s on 4 vCPUs (AMD EPYC).", "phonopy, phonon dispersion from given force constants (14 atoms): 2 s on 4 vCPUs (AMD EPYC).", "Together these used 5.1 vCPU-hours."]}}